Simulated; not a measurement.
{"series": "A molecule breaks one of a surface atom's bonds (the proton's relay: none; the surface: β-Si₃N₄(0001) with 6.0 NH₂ and 6.0 NH per nm²; the site: 1; the bond: to *N (a back bond); the atom's end groups: F₃; the atom's bonds to the solid: 1; the earlier steps: 2 × HF; the reacting element: Hf)", "what_changes": "the etchant", "about": "These values are gathered from the members' own records, and the series may have further members that aren't given here. A pair of members is compared in the methods that have both. The methods disagree on it if two put it in opposite orders, each by more than any stated margin, and it's otherwise too close to tell if one is within that margin. Signs are counted likewise. A percentage is null where the mean size is within the margin. Agreement between methods doesn't show that they're right.", "quantities": [{"quantity": "the reaction energy, in eV", "methods_and_checks": [{"for": ["HF"], "about": "Plane-wave PAW DFT on slabs in VASP 6.6.1, with no zero-point terms. A learned potential proposed the structures, r²SCAN+rVV10 converged them, and any other method is a single point on those. Where 17 saddles from the same search were set against experiments, mostly for small molecules on silicon and metals, r²SCAN+rVV10's energy from the gas was off by 0.38 eV on average (70% of their mean size), and too low in 16. Against seven measured activation energies of eliminations from silanes, halodisilanes and germanes in the gas, r²SCAN+rVV10 with zero-point terms was off by 0.18 eV on average (8%), and missed our mark on the changes between like reactions (0.28 eV off, or about 100% of their mean size). On those molecules ωB97M-V (7%) and CCSD(T) (5%) met our marks. The highest step of one atom's removal didn't predict the measured activation energies of eight whole etches of Si and SiO₂, and missed our mark. Three of those, all by halogens or their atoms, had a stage for which no path to a stable product was found, and the other five were off by 0.8 eV on average (about 80%). These checks, and any counts of repeated searches, are from calculations in our DFT code, another code. The quickest 26 of 28 steps that were searched afresh in both codes had the same sort of outcome, though in one a search found only a part of the path. Their r²SCAN+rVV10 barriers and other energies differed by a mean 0.018 eV (under 2%), and by at most 0.05 eV but for two reaction energies (0.13 and 0.28 eV), whose searches probably found different products. The other 2 weren't compared. RPBE has no dispersion term, so can put a state that dispersion binds, as it does a large adsorbed molecule, far too high. The methods' agreement is therefore also counted without it."}, {"for": ["H₂O"], "about": "Plane-wave PAW DFT on slabs in VASP 6.6.1, with no zero-point terms. A learned potential proposed the structures, r²SCAN+rVV10 converged them, and any other method is a single point on those. Where 17 saddles from the same search were set against experiments, mostly for small molecules on silicon and metals, r²SCAN+rVV10's energy from the gas was off by 0.38 eV on average (70% of their mean size), and too low in 16. Against seven measured activation energies of eliminations from silanes, halodisilanes and germanes in the gas, r²SCAN+rVV10 with zero-point terms was off by 0.18 eV on average (8%), and missed our mark on the changes between like reactions (0.28 eV off, or about 100% of their mean size). On those molecules ωB97M-V (7%) and CCSD(T) (5%) met our marks. The highest step of one atom's removal didn't predict the measured activation energies of eight whole etches of Si and SiO₂, and missed our mark. Three of those, all by halogens or their atoms, had a stage for which no path to a stable product was found, and the other five were off by 0.8 eV on average (about 80%). These checks, and any counts of repeated searches, are from calculations in our DFT code, another code. The quickest 26 of 28 steps that were searched afresh in both codes had the same sort of outcome, though in one a search found only a part of the path. Their r²SCAN+rVV10 barriers and other energies differed by a mean 0.018 eV (under 2%), and by at most 0.05 eV but for two reaction energies (0.13 and 0.28 eV), whose searches probably found different products. The other 2 weren't compared. RPBE has no dispersion term, so can put a state that dispersion binds, as it does a large adsorbed molecule, far too high. The methods' agreement is therefore also counted without it. A value “on a cluster” is a hybrid's on the slab, corrected to the named method on a cluster that is cut from it, and so isn't independent of that hybrid's."}], "members": [{"member": "HF", "note": "Its own record lists a doubt.", "r²SCAN+rVV10": 0.54, "HSE06-D3(BJ)": 0.67, "rev-vdW-DF2": 0.33, "RPBE": -0.53}, {"member": "H₂O", "note": "Its own record lists a doubt.", "r²SCAN+rVV10": 1.03, "HSE06-D3(BJ)": 1.13, "rev-vdW-DF2": 0.81, "RPBE": 0.01, "ωB97M-V on a cluster": 1.17}], "agreement": {"margin": 0.03, "all methods but RPBE and ωB97M-V on a cluster": {"on_each_member's_sign": {"agree": 2, "disagree": 0}, "on_each_pair's_order": {"agree": 1, "disagree": 0}}, "all methods": {"on_each_member's_sign": {"agree": 0, "disagree": 1, "too_close_to_tell": 1}, "on_each_pair's_order": {"agree": 1, "disagree": 0}}, "HSE06-D3(BJ) against r²SCAN+rVV10": {"on_each_member's_sign": {"agree": 2, "disagree": 0}, "on_each_pair's_order": {"agree": 1, "disagree": 0}, "mean_difference": 0.115, "mean_absolute_difference_as_percent_of_the_mean_size": 14.6, "mean_absolute_difference_in_changes_between_members_as_percent_of_their_mean_size": 6.1}, "rev-vdW-DF2 against r²SCAN+rVV10": {"on_each_member's_sign": {"agree": 2, "disagree": 0}, "on_each_pair's_order": {"agree": 1, "disagree": 0}, "mean_difference": -0.215, "mean_absolute_difference_as_percent_of_the_mean_size": 27.4, "mean_absolute_difference_in_changes_between_members_as_percent_of_their_mean_size": 2.0}, "RPBE against r²SCAN+rVV10": {"on_each_member's_sign": {"agree": 0, "disagree": 1, "too_close_to_tell": 1}, "on_each_pair's_order": {"agree": 1, "disagree": 0}, "mean_difference": -1.04, "mean_absolute_difference_as_percent_of_the_mean_size": 133.1, "mean_absolute_difference_in_changes_between_members_as_percent_of_their_mean_size": 10.2}}}]}